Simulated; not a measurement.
{"formula": "Tb2CuGe4O12", "space_group": "P-1", "property": "magnetic ground state among collinear orders", "method": {"name": "r²SCAN", "program": "our DFT code", "known_error": "On insulators without a U in our tests, it told rightly whether a magnet has a net moment or is an antiferromagnet in 124 of 135, missed measured ordered moments by 0.4 μB on average, and gave an order to 9 of 22 that really have none. Its competing phases and elements may have used one too. Put on one zero, their energies agreed within 0.13 meV per atom in nine of ten, but about one magnetic run in fifty ended in another state."}, "notes": ["The moments are spins alone, and a site's is that within a sphere whose radius is about 0.4 of its atom's shortest bond.", "A label such as O3 counts that element's sites, in the structure's order.", "Tb is calculated as trivalent, with its 4f electrons held in the core, so their moment and levels are left out. Its PAW file is pslibrary's, regenerated with an added f projector that was set by agreement with VASP.", "Tb's filled 4f level can really lie above the anions' bands, and narrow the gap greatly."], "caution": "Some of these results are doubtful; see the notes after them.", "structure": {"cell": {"a": 4.919, "b": 7.232, "c": 7.943, "alpha": 66.4, "beta": 87.1, "gamma": 77.28}, "sites": [["Tb", "2i", 0.0481, 0.7685, 0.4533], ["Cu", "1a", 0, 0, 0], ["Ge", "2i", 0.4208, 0.3829, 0.7961], ["Ge", "2i", 0.4608, 0.1677, 0.2218], ["O", "2i", 0.2192, 0.4214, 0.608], ["O", "2i", 0.2293, 0.0653, 0.3875], ["O", "2i", 0.2474, 1.0058, 0.7985], ["O", "2i", 0.2522, 0.7736, 0.1905], ["O", "2i", 0.2659, 0.3053, 0.0103], ["O", "2i", 0.4157, 0.6546, 0.7148]], "relaxed_in": "r²SCAN", "starting_structure": "a measured one from the Crystallography Open Database"}, "values": {"magnetic_order_without_4f_moments": "antiferromagnetic", "kind_of_order_is_decided_in_this_method": false, "net_moment_without_4f_moments_μB_per_formula_unit": 0.0, "site_moments_without_4f_moments_μB": {"Cu": [0.71, -0.71], "O3": [0.06, -0.06], "O4": [0.06, -0.06]}, "list_of_orders": [{"order": "the ground state's order (spins opposed in all of the Cu–Cu pairs at 4.92 Å, none at 7.23 Å and none at 7.94 Å)", "energy_meV_per_magnetic_atom": -0.3}, {"order": "spins opposed in all of the Cu–Cu pairs at 4.92 Å, none at 7.23 Å and all at 7.94 Å", "energy_meV_per_magnetic_atom": -0.2}, {"order": "spins opposed in none of the Cu–Cu pairs at 4.92 Å, all at 7.23 Å and none at 7.94 Å", "energy_meV_per_magnetic_atom": -0.2}, {"order": "spins opposed in none of the Cu–Cu pairs at 4.92 Å, all at 7.23 Å and all at 7.94 Å", "energy_meV_per_magnetic_atom": -0.2}, {"order": "parallel spins", "energy_meV_per_magnetic_atom": 0}]}, "ground_state": {"method": "r²SCAN", "program": "our DFT code", "energy_above_hull_meV_per_atom": 21}, "notes_on_the_results": {"notes": ["By their coarse meshes of k-points, the list's energies can be several meV off.", "The magnetic order is undecided, since the lowest states are too close to rank with confidence. One of them has a net moment of 1.0 μB per formula unit, and the values are for another. Spins are opposed in all of the Cu–Cu pairs at 4.92 Å. The spins form alternating (100) layers, 4.8 Å apart.", "This is the lowest state found from nine collinear starts. The list's distances and energies, per Cu, are from rougher runs with fewer k-points, on the structure relaxed from parallel spins. With the full k-points, and relaxed only where that promised a gain, this state lies 0.3 meV per Cu below parallel spins. Relaxing this order promised next to no gain, so its structure is the one to which the parallel start relaxed. The gap depends on the order: in r²SCAN and on the same k-points, another state, with a net moment of 1.0 μB per formula unit, has a gap that is 0.10 eV narrower. The list leaves out further states, from −0.2 up.", "Without a U, the gap in r²SCAN of a compound with moments on an open d shell can be several times too narrow."]}}